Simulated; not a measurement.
{"formula": "Li2HgMnCl6", "space_group": "R3", "property": "relaxed structure and formation energy", "method": {"name": "r²SCAN+U (U = 1.7 eV on Mn)", "program": "dft", "known_error": "On oxides and halides with a U in our tests, it missed measured formation enthalpies by 0.03 eV per atom and volumes by 1% on average. Its competing phases and elements may have used any of our builds. Put on one zero, their energies agreed within 0.13 meV per atom in nine of ten, but about one magnetic run in fifty ended in another state."}, "notes": ["A learned potential took the relaxation's first steps, and DFT finished it. No distortion of lower symmetry was looked for, except any that an order of spins or orbitals brings, so the crystal may be unstable against one.", "The values with spin–orbit coupling rest on a further run, with no atom moved and the spins started along c. All the others leave it out.", "The hull is built from a list of measured and predicted phases of these elements, in the same method. Most of those were relaxed by a learned potential and then loosely by DFT, which in a few left the potential's cell as it was.", "The energies of the metals with a U, and of O₂, F₂ and Cl₂, each have a shift that is fitted to measured formation enthalpies.", "A label such as Li1 counts that element's sites, in the structure's order.", "The formation energy is relative to bcc Li, solid Hg, Mn's fitted energy and Cl₂'s fitted energy.", "Our list of phases has no other structure of this formula, so none was compared.", "Its gap is called direct or indirect in the zone of the magnetic cell, which is twice as large as the crystal's primitive cell and folds its bands.", "In our tests on five chlorides and bromides, the gap in r²SCAN with a U was up to 1.5 eV too narrow.", "r²SCAN+U can choose the wrong magnetic order, or give one to a crystal that really has none."], "values": {"formation_energy_eV_per_atom": -1.52, "energy_above_hull_meV_per_atom": 32, "band_gap_eV": 2.47, "gap_is_direct": true, "least_direct_gap_eV": 2.47, "density_g_per_cm3": 3.75, "volume_Å3_per_atom": 21.34, "magnetic_order": "antiferromagnetic", "kind_of_order_is_decided_in_this_method": true, "net_moment_μB_per_formula_unit": 0.0, "formation_energy_with_spin_orbit_eV_per_atom": -1.517, "band_gap_with_spin_orbit_eV": 2.46, "dimensions_of_bonding": 3, "is_polar": true, "nearest_neighbours_Å": {"Li–Cl": 2.5, "Mn–Cl": 2.5, "Hg–Cl": 2.59}, "neighbours": {"Li1": "6 Cl (3 at 2.52 and 3 at 2.60 Å) [LiCl₆ octahedron, angles 85 to 95°]", "Li2": "6 Cl (3 at 2.50 and 3 at 2.69 Å) [LiCl₆ octahedron, angles 79 to 100°]", "Hg": "6 Cl (3 at 2.59 and 3 at 2.82 Å) [HgCl₆ octahedron, angles 79 to 104°]", "Mn": "6 Cl (3 at 2.50 and 3 at 2.61 Å) [MnCl₆ octahedron, angles 82 to 99°]", "Cl1": "2 Li at 2.50 and 2.60 Å, 1 Mn at 2.50 Å and 1 Hg at 2.82 Å", "Cl2": "2 Li at 2.52 and 2.69 Å, 1 Hg at 2.59 Å and 1 Mn at 2.61 Å"}, "shortest_distances_of_other_pairs_Å": {"Li–Hg": 3.49, "Li–Mn": 3.53}, "lowest_mixture_of_other_formulas": [{"formula": "Li2MnCl4", "space_group": "Imma", "share_of_atoms": 0.7, "formation_energy_eV_per_atom": -1.883, "structure_is_from": "the Materials Project"}, {"formula": "HgCl2", "space_group": "Pnma", "share_of_atoms": 0.3, "formation_energy_eV_per_atom": -0.78, "structure_is_from": "the Materials Project"}], "energy_above_that_mixture_meV_per_atom": 32}, "structure": {"cell": {"a": 6.467, "c": 17.67}, "sites": [["Li", "3a", 0, 0, 0], ["Li", "3a", 0, 0, 0.4893], ["Hg", "3a", 0, 0, 0.1975], ["Mn", "3a", 0, 0, 0.6889], ["Cl", "9b", 0.0137, 0.6665, 0.7559], ["Cl", "9b", 0.0215, 0.3155, 0.5923]], "relaxed_in": "r²SCAN+U (U = 1.7 eV on Mn)", "before_relaxation": {"source": "a calculated one from the Alexandria database", "space_group": "R3", "cell": {"a": 6.516, "c": 17.831}, "sites": [["Li", "3a", 0, 0, 0], ["Li", "3a", 0, 0, 0.4895], ["Hg", "3a", 0, 0, 0.197], ["Mn", "3a", 0, 0, 0.6888], ["Cl", "9b", 0.0142, 0.6715, 0.7553], ["Cl", "9b", 0.0199, 0.3118, 0.5933]]}}, "notes_on_the_results": {"notes": ["Through its 6 Cl, Li1 shares a face with 1 Hg, edges with 3 Mn, and corners with 6 Li (Li–Cl–Li 131 to 139°) and 3 Hg. Through its 6 Cl, Li2 shares a face with 1 Mn, edges with 3 Hg, and corners with 6 Li (Li–Cl–Li 131 to 139°) and 3 Mn. Through its 6 Cl, Hg shares a face with 1 Li, edges with 3 Li, and corners with 3 Li and 6 Mn. Through its 6 Cl, Mn shares a face with 1 Li, edges with 3 Li, and corners with 3 Li and 6 Hg.", "Occupations of the d shells' natural orbitals, out of 1 for each spin, with U = 1.7 eV on Mn: Mn, majority 1.00 × 3, 0.99 × 2 and minority 0.09 × 2, 0.02 × 3."]}, "run_times": {"relaxation_and_ground_state": ["The learned potential PET-OMat, first guess at the structure, which DFT may not use (10 atoms): 12 s on 4 vCPUs (AMD EPYC).", "r²SCAN+U single point, 6 runs (spin-polarised): from 9 s (10 atoms, 32 k-points, light settings) to 24 s (20 atoms, 16 k-points, light settings) on 4 vCPUs (Intel Xeon), summing to 1.7 min.", "r²SCAN+U single point, 2 runs (spin-polarised): 15 s (10 atoms, 6×6×6 k-mesh) and 45 s (20 atoms, 108 k-points) on 16 vCPUs (Intel Xeon).", "r²SCAN+U relaxation (10 atoms, 50 k-points, spin-polarised, 5 steps): 9 s on 16 vCPUs (Intel Xeon).", "r²SCAN+U single point with band energies, 3 runs (20 atoms, spin-polarised): from 21 s (18 k-points, bands at 12 k-points) to 1.7 min (108 k-points, bands at 113 k-points) on 16 vCPUs (Intel Xeon), summing to 2.8 min.", "r²SCAN+U+SOC single point with band energies (20 atoms, 18 k-points, bands at 12 k-points): 45 s on 16 vCPUs (Intel Xeon).", "Together these used 82 vCPU-minutes."]}}